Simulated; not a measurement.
{"formula": "NaMnPaSe4", "space_group": "Imma", "property": "orbital make-up of the electronic states", "method": {"name": "r²SCAN+rVV10, with Löwdin's projections of the states", "program": "our DFT code", "known_error": "In our tests on 61 crystals, our DFT code and VASP agreed within 0.05 eV on a centre and 1 point on a share nine times in ten, but another choice of orbitals often changes a share by 10 to 60% of itself, and typically moves a centre by 0.1 eV, or by 0.3 for an early metal's d and 0.7 for a metal's p."}, "notes": ["Our DFT code projects the states on free atoms' orbitals, made orthogonal by Löwdin's method, and our own script averages over energy, so counts and shares are approximate.", "A shell's centre is the mean energy of the middle 80% of its filled states, over all its element's atoms, and its marks are the means around their 10% and 90% points. Its count includes its share of the bonds, so a formally empty shell has one too.", "Energies are from the valence-band top, and states are counted down to −12 eV, or −17 for Pa 6d and Se 4p. A shell may have gaps between its marks, so its centre is a mean and needn't be a level. Weight in a distant band can pull a mark far out, and the centre too.", "In reality the 5f states of Pa are much changed by spin–orbit coupling and by correlation, which are left out, so their figures are only a rough guide.", "The shares of the highest filled and the lowest empty state are means over any states that are degenerate with them. Those within 0.3 eV can differ, since a flatter band nearby can outweigh that state.", "The rest of the states lies in shells that aren't named, such as most elements' outer s, or in no orbital, as between the atoms. Most metals' empty p shells aren't projected on, so their neighbours' counts and shares take in part of that weight.", "The d shell of Pa is wide enough to take in part of the neighbours' states, so its weight in the filled states can be too high.", "These states are calculated without spin–orbit coupling, which would split Se 4p.", "The remaining notes are on the crystal's structure and ground state.", "Few compounds of Pa have been made, so a missing competing phase is likelier than usual.", "Without a U, the gap in r²SCAN+rVV10 of a compound with moments on an open d shell can be several times too narrow.", "With spin–orbit coupling a gap in r²SCAN+rVV10 is usually too narrow, so it needn't be nearer the real one than the gap without.", "r²SCAN+rVV10 can choose the wrong magnetic order, or give one to a crystal that really has none."], "caution": "The crystal's structure or ground state is in some doubt; see the notes after the results.", "values": {"filled_shells": {"Mn 3d": {"electrons_per_atom": 5.3, "centre_eV": -2.83, "lower_mark_eV": -3.8, "upper_mark_eV": -0.9}, "Pa 6d": {"electrons_per_atom": 2.7, "centre_eV": null, "lower_mark_eV": null, "upper_mark_eV": -1.7}, "Pa 5f": {"electrons_per_atom": 1.7, "centre_eV": -1.47, "lower_mark_eV": -2.9, "upper_mark_eV": -0.5}, "Se 4p": {"electrons_per_atom": 4.6, "centre_eV": -2.4, "lower_mark_eV": -3.9, "upper_mark_eV": -0.9}}, "shares_within_0.3_eV_of_the_valence_band_top_percent": {"Se 4p": 57, "Mn 3d": 25, "Pa 5f": 10, "Pa 6d": 5, "the rest": 3}, "shares_within_0.3_eV_of_the_conduction_band_bottom_percent": {"Pa 5f": 94, "Se 4p": 2, "Pa 6d": 1, "Mn 3d": 1, "the rest": 1}, "shares_of_the_highest_filled_state_percent": {"Se 4p": 53, "Mn 3d": 25, "Pa 5f": 12, "Pa 6d": 9, "the rest": 2}, "shares_of_the_lowest_empty_state_percent": {"Pa 5f": 95, "Mn 3d": 2, "Se 4p": 1, "the rest": 2}}, "structure": {"cell": {"a": 8.16, "b": 8.861, "c": 10.106}, "sites": [["Na", "4e", 0, 0.25, 0.6801], ["Mn", "4c", 0.25, 0.25, 0.25], ["Pa", "4a", 0, 0, 0], ["Se", "8h", 0, 0.0539, 0.2646], ["Se", "8i", 0.2156, 0.25, 0.9796]], "relaxed_in": "r²SCAN+rVV10", "starting_structure": "a calculated one from the Alexandria database"}, "ground_state": {"method": "r²SCAN+rVV10", "program": "our DFT code", "energy_above_hull_meV_per_atom": 50, "magnetic_order": "antiferromagnetic"}, "notes_on_the_results": {"notes": ["Part of Pa 6d lies far down, among the s bands, which pull its lower mark down to −12.6 eV, and can pull its centre too, which comes out at −4.41 eV, so neither is given as a value.", "The remaining notes are on the crystal's structure and ground state.", "The ground state's band edges weren't searched for again with spin–orbit coupling, so its gap with that may be too wide."]}, "run_times": {"this_property": ["Our DFT code, r²SCAN+rVV10 single point with density of states (28 atoms, 3×3×3 k-mesh, 294-point k-mesh for the density of states, spin-polarised): 6.3 min on 16 vCPUs (Intel Xeon)."]}}